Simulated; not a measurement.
{"formula": "ErAuSn", "space_group": "F-43m", "property": "effective masses", "method": {"name": "r²SCAN without spin–orbit coupling or phonons, as the bare bands' conductivity masses, averaged over each edge's carriers at 300 K", "program": "Our DFT code and BoltzTraP2 26.3.1", "known_error": "We have no test with 4f electrons in the core, and in our tests on two lead chalcogenides, of whose gaps spin–orbit coupling takes much, masses without it were about four times the measured ones or more."}, "notes": ["The distance to the next band is the least at one k-point, among the states within 0.1 eV of the edge.", "Real 4f levels, which are left out, can lie within the gap, and then take the place of a band edge.", "Spin–orbit coupling splits a degenerate valence top, and in our tests on nine cubic crystals made the holes' density-of-states mass 1.8 times lighter.", "The remaining notes are on the crystal's structure and ground state.", "Er is calculated as trivalent, with its 4f electrons held in the core, so their moment and levels are left out. Its PAW file is pslibrary's, regenerated with an added f projector that was set by agreement with VASP.", "In an intermetallic compound, boride, carbide or silicide of a transition metal, the gap in r²SCAN can be too wide as well as too narrow.", "With spin–orbit coupling a gap in r²SCAN is usually too narrow, so it needn't be nearer the real one than the gap without.", "The ground state's values with spin–orbit coupling are our DFT code's without it, plus the changes that VASP finds in r²SCAN, since our DFT code can't add it with our PAW files that hold 4f electrons in the core."], "caution": "Some of these results are doubtful; see the notes after them.", "values": {"electron_mass_mₑ": 0.38, "electron_density_of_states_mass_mₑ": 1.4, "effective_density_of_conduction_states_at_300_K_per_cm3": 4.1e+19, "conduction_bottom_at": "X", "distance_to_the_next_conduction_band_eV": 2.05, "hole_mass_mₑ": 0.33, "hole_density_of_states_mass_mₑ": 1.2, "effective_density_of_valence_states_at_300_K_per_cm3": 3.3e+19, "valence_top_at": "Γ", "distance_to_the_next_valence_band_eV": 0.0}, "structure": {"cell": {"a": 6.639}, "sites": [["Er", "4a", 0, 0, 0], ["Au", "4c", 0.25, 0.25, 0.25], ["Sn", "4b", 0.5, 0.5, 0.5]], "relaxed_in": "r²SCAN", "starting_structure": "a measured one from the Crystallography Open Database"}, "ground_state": {"method": "r²SCAN", "program": "our DFT code", "energy_above_hull_meV_per_atom": 0, "magnetic_order_without_4f_moments": "none"}, "notes_on_the_results": {"notes": ["Spin–orbit coupling, which is left out, takes much of r²SCAN's gap, so the real masses may be far from these, and even several times lighter.", "Three bands meet at the valence top."]}, "run_times": {"this_property": ["Our DFT code, r²SCAN single point with band energies, 6 runs (3 atoms, 7×7×7 k-mesh): from 7 s (bands at 35 k-points) to 14 s (bands at 320 k-points) on 4 vCPUs (AMD EPYC), summing to 54 s.", "BoltzTraP2, band interpolation and Boltzmann transport (3 atoms, 4 bands, 533 irreducible k-points): 27 s on 4 vCPUs (Intel Xeon).", "Together these used 5.4 vCPU-minutes."]}}